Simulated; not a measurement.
{"formula": "Rb2TiMoN4", "space_group": "I-4", "property": "Bader charges", "method": {"name": "r²SCAN, with Bader's analysis of the density", "program": "our DFT code", "known_error": "In our tests on over 100 crystals, our DFT code's and VASP's mean charges of an element differed by 0.01 e in the median, and by about 0.3 e at most, in perchlorates, where our DFT code's match a calculation with all the electrons."}, "notes": ["A Bader charge is not an oxidation state: in a salt it's usually smaller, and in an alloy it also counts how the atoms share the space.", "Our own script averages the atoms' charges, and gives any maximum of the density on a bond between two like atoms of a non-metal or metalloid to those atoms.", "The remaining notes are on the crystal's structure and ground state.", "The gap in r²SCAN is typically 20 to 30% too narrow, by our tests."], "structure": {"cell": {"a": 5.913, "c": 8.458}, "sites": [["Rb", "2a", 0, 0, 0], ["Rb", "2c", 0, 0.5, 0.25], ["Ti", "2b", 0, 0, 0.5], ["Mo", "2d", 0, 0.5, 0.75], ["N", "8g", 0.0787, 0.2545, 0.6261]], "relaxed_in": "r²SCAN", "starting_structure": "a calculated one from the Open Quantum Materials Database"}, "values": {"mean_charges_e": {"Rb": 0.82, "Ti": 2.03, "Mo": 2.24, "N": -1.48}, "mean_basin_volumes_Å3": {"Rb": 25.5, "Ti": 8.9, "Mo": 11.9, "N": 19.0}}, "ground_state": {"method": "r²SCAN", "program": "our DFT code", "energy_above_hull_meV_per_atom": 0, "magnetic_order": "none"}, "run_times": {"this_property": ["Our DFT code, r²SCAN single point with Bader charges (8 atoms, 245 k-points): 20 s on 4 vCPUs (Intel Xeon)."]}}